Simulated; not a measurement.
{"step": "SiF2I2* → SiF2I* + I*", "face": "C54-TiSi₂(111)", "about": "Part of a network of reactions for the thermal atomic layer deposition of TiSi2 on itself. The slab was cut from the crystal at rev-vdW-DF2's lattice (a = 4.805, b = 8.267, c = 8.541 Å), and is 6.9 Å thick, with its lowest 42% of atoms held and Si outermost. In rev-vdW-DF2 it had the lowest surface energy of 26 endings of 9 low-index faces that aren't polar, each in its smallest cell, at chemical potentials midway between those of the film's equilibria with its two neighbouring solids. In rev-vdW-DF2's tests of this slab with Cl, CO and an adatom, a finer k-mesh than the energies' moved an energy of adsorption by up to 0.01 eV (1.1%), a wider cell (where the site was the same) by 0.006 eV (0.5%), and more held layers by 0.04 eV (3.5%), where the percentages are of those energies' mean size. The film is taken to be this form of the crystal, though it may grow in another, or be amorphous.", "method": "Plane-wave PAW DFT in our DFT code. rev-vdW-DF2 made the structures and vibrations, from starts that learned potentials proposed, and r²SCAN+rVV10, optB88-vdW and RPBE are single points on those structures. optB88-vdW is close kin to rev-vdW-DF2, so their agreement shows little, and RPBE has no dispersion, so it binds large fragments too weakly. A star marks what is adsorbed. Each fragment is alone in its cell on a clean face, where a film that grows is crowded and rough. Energies are electronic, with no zero-point energy unless they say so. The slab is Ti24Si48, with its lowest 30 atoms held, in a cell of 1.36 nm² by 25 Å, with a dipole correction. Its k-mesh is 2×2 shifted for structures and 3×3 for energies, which are extrapolated from a Gaussian smearing of 0.2 eV. Each energy had a search for lower electronic states. rev-vdW-DF2's also tested for a magnet, and the other methods have spin only where it found one. Wavenumbers are with the slab held still, so by the reduced mass the stretch of a bond to one of its atoms is too low, by up to about half where that atom is much the lighter. Reactants and products are each at their lowest found, and apart, from runs that aren't among those timed here. For a metal complex that any cycle doses, a whole silane, H2, O2, O3 and N2O, that is only among the forms in which it lands from the gas. Free molecules and solids were relaxed in rev-vdW-DF2 too, in cells and meshes of their own, and each method has one cutoff for them and the slab. Atoms count as bonded within 1.22 times the sum of their covalent radii plus 0.1 Å, and hollows of different stacking aren't told apart.", "search": "The learned potential PET-MAD began 18 scans and 40 guesses with the bonds half made, and refined the lowest, which it also tried at 24 other places. Another learned potential climbed from 32 copies of the lowest tops. DFT tried 4 of the lowest paths, and a lower one may exist. Moves between sites and conformers are taken to be faster than the step. One calculator jumped between all these structures, which is the likely cause of any warning on its trajectory's energy.", "known_errors": ["Against 15 barriers of small molecules on Ru, Rh, Ir and NiAl, derived from measurements (three are those of functionals that match molecular beams, one of them RPBE), the mean absolute error was 0.41 eV (46% of the mean size) in rev-vdW-DF2, 0.50 (55%) in r²SCAN+rVV10, 0.35 (39%) in optB88-vdW and 0.16 (18%) in RPBE. On average rev-vdW-DF2 put the 7 from the gas 0.56 eV (77%) too low, the 5 splittings on the surface 0.29 eV (31%) too low and the 3 recombinations 0.28 eV (22%) too high. In rev-vdW-DF2, 29 differences between them of over 0.2 eV (0.87 on average) were 58% off, and 86% had the right sign. So rev-vdW-DF2 missed our pass mark (0.2 eV and 25%, with differences under 50% off and 85% right in sign). RPBE met it. Trends between faces are barely tested. No measured case had a halogen, a precursor or a large ligand, or was on Mo or a silicide.", "A random 162 steps were searched again on PET-MAD alone, about three times as hard and from another seed. In rev-vdW-DF2 its top was over 0.1 eV lower (about 14% of a typical barrier) in 24, and that much higher in 11. Only 10 of the lower ones were converged saddles that lead to the products, and those were at most 0.5 eV lower.", "As a test of the program alone, VASP made r²SCAN+rVV10 single points on the same structures for 1099 steps of smaller fragments without spin. Its barriers differed from our DFT code's by a mean 0.004 eV (0.6% of their mean size), and by at most 0.03."], "outcome": "The top is a saddle that was converged on DFT's forces, with a negative curvature along its mode. DFT relaxations from its two sides gave the structures before and after it. Those could stop at 0.05 eV/Å, so either may be a shelf and no true minimum.", "top_above_the_reactants_eV": {"rev-vdW-DF2": 0.16, "r²SCAN+rVV10": 0.25, "optB88-vdW": 0.22, "RPBE": 0.37, "range": "0.21 eV, 84% of their mean size (0.09 eV without RPBE)"}, "top_above_the_free_molecule_eV": {"rev-vdW-DF2": -0.3, "r²SCAN+rVV10": -0.23, "optB88-vdW": -0.36, "RPBE": 0.6, "range": "0.96 eV, 258% of their mean size (0.13 eV without RPBE)", "signs": "differ, but only by RPBE's"}, "reaction_energy_eV": {"rev-vdW-DF2": -1.11, "r²SCAN+rVV10": -1.03, "optB88-vdW": -1.0, "RPBE": -0.81, "range": "0.30 eV, 30% of their mean size (0.11 eV without RPBE)", "signs": "agree"}, "rates": {"about": "By transition-state theory, at kT/h over the highest in free energy of the top and the two sides, with no tunnelling, diffusion or count of equivalent paths. Where two fragments meet, a constant is per site, and is to be multiplied by both coverages. The adsorbate's atoms vibrate harmonically on a rigid slab, with imaginary modes and those under 50 cm⁻¹ raised to that, which understates the entropy of what is loosely bound.", "°C": [200, 300, 400], "forward": {"rev-vdW-DF2_zero_point_change_to_the_top_eV": -0.02, "rev-vdW-DF2_prefactor_over_the_top_at_300_°C_per_s": "2.8e+12", "log10_rate_constant_per_s": {"rev-vdW-DF2": [10.9, 11.2, 11.4], "r²SCAN+rVV10": [10.0, 10.5, 10.8], "optB88-vdW": [10.3, 10.7, 11.0], "RPBE": [8.7, 9.4, 9.8], "range": [2.2, 1.8, 1.6], "range_without_RPBE": [0.9, 0.7, 0.6]}}, "backward": {"rev-vdW-DF2_zero_point_change_to_the_top_eV": 0.01, "rev-vdW-DF2_prefactor_over_the_top_at_300_°C_per_s": "2.0e+12", "log10_rate_constant_per_s": {"rev-vdW-DF2": [-1.3, 1.1, 2.7], "r²SCAN+rVV10": [-1.3, 1.1, 2.7], "optB88-vdW": [-0.8, 1.5, 3.1], "RPBE": [-0.3, 1.9, 3.4], "range": [1.0, 0.8, 0.7], "range_without_RPBE": [0.5, 0.4, 0.4]}}, "from_the_gas": {"about": "Of an ideal gas that is trapped at every collision, and then either leaves or takes this step, on 15 sites a nm².", "collisions_per_site_and_s_at_10_Pa": [4500.0, 4100.0, 3800.0], "log10_chance_per_collision": {"rev-vdW-DF2": [-1.8, -2.2, -2.4], "r²SCAN+rVV10": [-2.6, -2.8, -3.0], "optB88-vdW": [-1.3, -1.7, -2.0], "RPBE": [-11.5, -10.2, -9.2], "range": [10.2, 8.5, 7.2], "range_without_RPBE": [1.3, 1.1, 1.0]}}}, "in_rev-vdW-DF2": {"apart": {"SiF2I2*": "no bond to the slab", "SiF2I*": "Si to 1 Si and 1 Ti; I to 1 Si", "I*": "I to 1 Si and 1 Ti"}, "along_the_path": {"before": {"eV_against_the_top_on_the_structures_mesh": -0.09, "parting_Si2–I4_Å": 2.46, "bonded": "no bond to the slab"}, "top": {"eV_against_the_top_on_the_structures_mesh": 0.0, "parting_Si2–I4_Å": 2.61, "bonded": "I to 1 Ti"}, "after": {"eV_against_the_top_on_the_structures_mesh": -0.85, "parting_Si2–I4_Å": 4.0, "bonded": "Si to 1 Si; I to 1 Si and 1 Ti"}}, "at_the_top": {"bonds_to_the_slab_Å": {"I4–Ti(s)": [2.96]}, "own_bonds_Å": {"F1–Si2": 1.61, "Si2–F3": 1.6, "Si2–I4": 2.61, "Si2–I5": 2.46}, "bader_charge_e": -0.19, "bader_charges_e": {"F1": -0.85, "Si2": 2.25, "F3": -0.86, "I4": -0.31, "I5": -0.42}, "work_function_eV": {"clean": 4.68, "with_it": 4.91}, "d_band_centre_of_the_bonded_atoms_when_clean_eV": 1.13, "largest_move_of_a_slab_atom_Å": 0.12, "wavenumbers_cm-1": "62i 12 22 33 43 56 83 121 135 160 198 336 392 803 863", "structure_Å": "F1 0.00 0.00 4.52; Si2 0.00 0.50 2.99; F3 1.56 0.56 2.64; I4 -1.34 -1.54 2.07; I5 -1.10 2.70 3.13; Ti(s) -1.43 -1.38 -0.88"}}, "notes": ["SiF2I2* is taken as it lands from the gas, with no full bond from its Si to the slab. A form with one may be much lower, and may be the one in which it lands on another face.", "In RPBE the reactant lies above the free molecule at this structure, so that method's rates here mean little."], "run_times": ["a search for a fragment's poses with the learned potential PET-MAD (77 atoms): 327 s on 16 vCPUs (AMD EPYC).", "a search for a step's saddles with the learned potential PET-MAD (77 atoms): 1,074 s on 16 vCPUs (AMD EPYC).", "rev-vdW-DF2 search for a saddle and its ends in our DFT code, with the learned potential PET-MAD choosing the steps, 2 runs (77 atoms): 351 to 664 s each on 16 vCPUs (AMD EPYC).", "rev-vdW-DF2 relaxation of a slab in our DFT code (72 atoms): 25 s on 16 vCPUs (AMD EPYC).", "rev-vdW-DF2 single point on a slab in our DFT code, with a search for lower electronic states, 3 runs (72 to 77 atoms): 14 to 272 s each on 16 vCPUs (AMD EPYC).", "r²SCAN+rVV10 single point on a slab in our DFT code, with a search for lower electronic states, 2 runs (72 to 77 atoms): 85 to 171 s each on 16 vCPUs (AMD EPYC).", "optB88-vdW single point on a slab in our DFT code, with a search for lower electronic states, 2 runs (72 to 77 atoms): 27 to 45 s each on 16 vCPUs (AMD EPYC).", "RPBE single point on a slab in our DFT code, with a search for lower electronic states, 2 runs (72 to 77 atoms): 19 to 27 s each on 16 vCPUs (AMD EPYC).", "searches for saddles and their ends with a learned potential, and not DFT (77 atoms): 6 s on one shared H100.", "rev-vdW-DF2 force constants of an adsorbate by finite differences in our DFT code (77 atoms): 354 s on 16 vCPUs (AMD EPYC)."]}